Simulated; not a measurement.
{"formula": "MnPS3", "space_group": "P-31m", "property": "magnetocrystalline anisotropy and orbital moments", "method": {"name": "r²SCAN with spin–orbit coupling, in the projected form, by second variation", "program": "dft", "known_error": "On insulators with first-row d³ or high-spin d⁵ ions in our tests, it missed the measured anisotropy by up to 0.35 meV per magnetic atom. On eight of those in the DFT code, second variation missed by up to 0.13 meV, which was half of that crystal's measured value, and gave the wrong sign for one with a tiny anisotropy. r²SCAN has no unique form for spins that can tilt. On 60 random magnets with small cells, in the DFT code but with older PAW data and coarser k-meshes, the spin–orbit part in its multicollinear form, which we trust less, differed from the projected form's by a median of 21%, and had the other sign for 6. In the projected form, second variation came within 10% of self-consistent runs for 56 of the 58 of those that had both."}, "notes": ["The anisotropy is for 0 K, and includes the dipolar energy. We haven't tested the orbital moments against measurements.", "The remaining notes are on the crystal's structure and ground state.", "Without a U, the gap in r²SCAN+rVV10 of a compound with moments on an open d shell can be several times too narrow.", "r²SCAN+rVV10 can choose the wrong magnetic order, or give one to a crystal that really has none."], "caution": "Some of these results are doubtful; see the notes after them.", "values": {"anisotropy_constant_MJ_per_m3": 0.0031, "anisotropy_energy_meV_per_magnetic_atom": 0.0019, "easy_axis": "c", "direction_is_clear_of_the_known_error": false, "orbital_moments_μB": {"spins along c": {"Mn": 0.004}, "spins along [1 −1 0]": {"Mn": 0.006}}}, "structure": {"cell": {"a": 6.029, "c": 6.502}, "sites": [["Mn", "2c", "1/3", "2/3", 0], ["P", "2e", 0, 0, 0.169], ["S", "6k", 0.3257, 0, 0.2486]], "relaxed_in": "r²SCAN+rVV10", "starting_structure": "a calculated one from the Open Quantum Materials Database"}, "ground_state": {"method": "r²SCAN+rVV10", "program": "dft", "energy_above_hull_meV_per_atom": 0, "magnetic_order": "antiferromagnetic"}, "notes_on_the_results": {"notes": ["In the calculated order, spins are opposed in all of the Mn–Mn pairs at 3.48 Å. The real crystal's pattern can be another.", "Spin–orbit coupling is added to the collinear state by second variation. In r²SCAN the spin moments within atomic spheres are Mn ±4.34 μB. Without spin–orbit coupling, and on a rough k-mesh, the gap is about 2.1 eV.", "The easy axis comes out as c. Spins at right angles to it, along [1 −1 0], cost 0.0019 meV per magnetic atom more, so K = 0.0031 MJ/m³. K is less than semilocal functionals usually miss by in an insulator, so which direction is easier isn't settled.", "In meV per magnetic atom, the energy along [1 −1 0] less that along c is made of −0.043 from spin–orbit coupling in second variation and +0.045 from the dipolar fields between the atoms (without a sample's shape). Half the change in each element's spin–orbit energy is Mn −0.017, P −0.001, S −0.024. That splits what two elements cause together equally between them, and would add up to the first part if second order were exact.", "Orbital moments are means over a site's atoms, projected on orthogonalised (Löwdin) atomic orbitals, in second variation, and positive where parallel to the atom's spin.", "The dipolar part is summed over the spin density of the run without spin–orbit coupling. It leaves out each atom's field on itself, taking an atom to be all the points that lie nearest to it. With touching spheres as the atoms, it would be +0.043 meV per magnetic atom, in place of +0.045.", "In its projected form, r²SCAN sees the spin density only along the direction that is being tested, so a tilt of the spins away from that direction has no exchange field.", "The finest k-mesh has 256 points, with a smearing of 0.05 eV. The directions are compared by their free energies at that smearing. The PAW data and the cutoff, of 528 eV, are the defaults of the DFT code."]}, "run_times": {"this_property": ["r²SCAN single point (20 atoms, 32 k-points, spin-polarised): 11 s on 4 vCPUs (Intel Xeon).", "NumPy and SciPy, dipolar sum over the spin density: 10 s on 4 vCPUs (Intel Xeon).", "r²SCAN single point with force-theorem magnetic anisotropy, continued from the converged state, 2 runs (20 atoms, 32 k-points, spin-polarised): 42 s and 99 s (256-point k-mesh for the non-self-consistent bands) on 4 vCPUs (Intel Xeon).", "Together these used 11 vCPU-minutes."]}}